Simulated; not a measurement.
{"formula": "Cu2NpRuO8", "space_group": "Cmmm", "property": "magnetic ground state among collinear orders", "method": {"name": "r²SCAN", "program": "dft", "known_error": "On compounds of Ce, Yb and the actinides in our tests, it told rightly whether a magnet has a net moment or is an antiferromagnet in 29 of 41, and gave moments to 30 of 43 that have no magnetic order."}, "notes": ["The moments are spins alone, and a site's is that within a sphere whose radius is about 0.4 of its atom's shortest bond. That holds only a third to three quarters of a 4d or 5d ion's spin.", "A label such as O1 counts that element's sites, in the structure's order.", "The values with spin–orbit coupling rest on a further run, with no atom moved and the spins started along c. All the others leave it out. A small change in an actinide's spin doesn't show that the coupling matters little.", "r²SCAN binds monovalent Cu in oxides too weakly against divalent Cu and the metal, by about 0.1 eV for each Cu atom in our test against measurement. So it makes Cu₂O unstable against CuO and Cu, though the real one is stable.", "A partly filled 5f shell has several states in r²SCAN, and a calculation can end in one that is up to 0.1 eV per atom above the lowest, with another gap and another ranking of the magnetic orders.", "The moments on neptunium are the spins alone, without the orbital moment, which opposes the spin and is usually as large or larger. The real moments on neptunium, and their order, may be quite different, or they may vanish.", "r²SCAN puts the filled 5f levels of neptunium too high and the empty ones too low, which can close a gap.", "Without a U, r²SCAN can turn an insulating oxide or halide with moments into a metal.", "The magnetic orders were compared without spin–orbit coupling, which is strong on Ru, and can change which is lowest.", "r²SCAN can give a metal moments that are too large, or that the real one lacks, and can choose the wrong order."], "caution": "Some of these results are doubtful; see the notes after them.", "values": {"magnetic_order": "antiferromagnetic", "kind_of_order_is_decided_in_this_method": true, "net_moment_μB_per_formula_unit": 0.0, "site_moments_μB": {"Cu": [0.67, -0.67], "Np": [0.99, -0.99], "Ru": [0.32, -0.32], "O1": [0.11, -0.11], "O2": [0.12, -0.12], "O3": [0.06, -0.06]}, "with_spin_orbit": {"sizes_of_spin_moments_μB": {"Cu": 0.67, "Np": 0.91, "Ru": 0.32}}, "without_it_on_the_same_k_points": {"sizes_of_spin_moments_μB": {"Cu": 0.67, "Np": 0.99, "Ru": 0.32}}, "list_of_orders": [{"order": "spins opposed in all of the Cu–Cu pairs at 2.99 Å, all at 3.39 Å, half of the Cu–Np pairs at 3.63 Å, half at 3.65 Å and half of the Cu–Cu pairs at 4.55 Å", "energy_meV_per_magnetic_atom": -10.6}, {"order": "the ground state's order (spins opposed in none of the Cu–Cu pairs at 2.99 Å, none at 3.39 Å, all of the Cu–Np pairs at 3.63 Å, none at 3.65 Å and all of the Cu–Cu pairs at 4.55 Å)", "energy_meV_per_magnetic_atom": -10.4}, {"order": "spins opposed in all of the Cu–Cu pairs at 2.99 Å, all at 3.39 Å, half of the Cu–Np pairs at 3.63 Å, half at 3.65 Å and none of the Cu–Cu pairs at 4.55 Å", "energy_meV_per_magnetic_atom": -7.9}, {"order": "parallel spins", "energy_meV_per_magnetic_atom": 0}, {"order": "Cu opposed to Np (spins opposed in none of the Cu–Cu pairs at 2.99 Å, none at 3.39 Å, all of the Cu–Np pairs at 3.63 Å, all at 3.65 Å and none of the Cu–Cu pairs at 4.55 Å)", "energy_meV_per_magnetic_atom": 12.4}]}, "structure": {"cell": {"a": 6.399, "b": 6.479, "c": 6.36}, "sites": [["Cu", "4k", 0, 0, 0.2645], ["Np", "2b", 0.5, 0, 0], ["Ru", "2c", 0.5, 0, 0.5], ["O", "4g", 0.1987, 0, 0], ["O", "4h", 0.2168, 0, 0.5], ["O", "8n", 0, 0.2957, 0.2651]], "relaxed_in": "r²SCAN", "starting_structure": "a calculated one from the Alexandria database"}, "ground_state": {"method": "r²SCAN", "program": "dft", "energy_above_hull_meV_per_atom": 28}, "notes_on_the_results": {"notes": ["By their coarse meshes of k-points, the list's energies can be several meV off.", "Spins are parallel out to 3.36 Å, and opposed in all of the Cu–Np pairs at 3.61 Å and in none at 3.65 Å. The spins form alternating (100) layers, 3.2 Å apart.", "This is the lowest state found from 20 collinear starts. The list's distances and energies, per Cu or Np atom, are from rougher runs with fewer k-points, on the structure relaxed from parallel spins. With the two compared states relaxed and with the full k-points, this state lies 12.4 meV per Cu or Np atom below parallel spins. The order that is lowest in the list has no final run to set against this one, so the pattern of the opposed spins is in doubt. The list leaves out further states, from −1.8 up."]}}